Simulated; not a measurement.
{"formula": "RbGdTeS", "space_group": "R3m", "property": "orbital make-up of the electronic states", "method": {"name": "r²SCAN+rVV10, with Löwdin's projections of the states", "program": "our DFT code", "known_error": "In our tests on 61 crystals, our DFT code and VASP agreed within 0.05 eV on a centre and 1 point on a share nine times in ten, but another choice of orbitals often changes a share by 10 to 60% of itself, and typically moves a centre by 0.1 eV, or by 0.3 for an early metal's d and 0.7 for a metal's p."}, "notes": ["Our DFT code projects the states on free atoms' orbitals, made orthogonal by Löwdin's method, and our own script averages over energy, so counts and shares are approximate.", "A shell's centre is the mean energy of the middle 80% of its filled states, over all its element's atoms, and its marks are the means around their 10% and 90% points. Its count includes its share of the bonds, so a formally empty shell has one too.", "r²SCAN puts Gd's filled 4f states about 3 eV too high, and its empty ones too low.", "Energies are from the valence-band top, and states are counted down to −12 eV, or −17 for Rb 4p, Gd 5d, Te 5s, Te 5p and S 3p. A shell may have gaps between its marks, so its centre is a mean and needn't be a level. Weight in a distant band can pull a mark far out, and the centre too.", "The shares of the highest filled and the lowest empty state are means over any states that are degenerate with them. Those within 0.3 eV can differ, since a flatter band nearby can outweigh that state.", "The rest of the states lies in shells that aren't named, such as most elements' outer s, or in no orbital, as between the atoms. Most metals' empty p shells aren't projected on, so their neighbours' counts and shares take in part of that weight.", "The d shell of Gd is wide enough to take in part of the neighbours' states, so its weight in the filled states can be too high.", "These states are calculated without spin–orbit coupling, which would split Gd 4f, Rb 4p and Te 5p.", "The remaining notes are on the crystal's structure and ground state.", "The gap in r²SCAN+rVV10 is typically 20 to 30% too narrow, by our tests.", "With spin–orbit coupling a gap in r²SCAN+rVV10 is usually too narrow, so it needn't be nearer the real one than the gap without.", "r²SCAN+rVV10 can choose the wrong magnetic order, or give one to a crystal that really has none."], "structure": {"cell": {"a": 4.287, "c": 24.212}, "sites": [["Rb", "3a", 0, 0, 0], ["Gd", "3a", 0, 0, 0.4847], ["Te", "3a", 0, 0, 0.2278], ["S", "3a", 0, 0, 0.7616]], "relaxed_in": "r²SCAN+rVV10", "starting_structure": "a calculated one from the Open Quantum Materials Database"}, "values": {"filled_shells": {"Rb 4p": {"electrons_per_atom": 6.0, "centre_eV": -11.19, "lower_mark_eV": -11.5, "upper_mark_eV": -10.9}, "Gd 5d": {"electrons_per_atom": 1.8, "centre_eV": null, "lower_mark_eV": null, "upper_mark_eV": -0.9}, "Gd 4f": {"electrons_per_atom": 7.1, "centre_eV": -4.94, "lower_mark_eV": -5.0, "upper_mark_eV": -4.9}, "Te 5s": {"electrons_per_atom": 1.7, "centre_eV": -9.87, "lower_mark_eV": -10.6, "upper_mark_eV": -9.4}, "Te 5p": {"electrons_per_atom": 4.8, "centre_eV": -1.46, "lower_mark_eV": -2.8, "upper_mark_eV": -0.6}, "S 3p": {"electrons_per_atom": 4.9, "centre_eV": -2.53, "lower_mark_eV": -3.3, "upper_mark_eV": -1.4}}, "shares_within_0.3_eV_of_the_valence_band_top_percent": {"Te 5p": 72, "S 3p": 12, "Gd 5d": 10, "Gd 4f": 4, "the rest": 2}, "shares_within_0.3_eV_of_the_conduction_band_bottom_percent": {"Gd 5d": 52, "Gd 4f": 28, "S 3p": 3, "Te 5p": 2, "the rest": 14}, "shares_of_the_highest_filled_state_percent": {"Te 5p": 73, "S 3p": 14, "Gd 5d": 6, "Gd 4f": 5, "the rest": 1}, "shares_of_the_lowest_empty_state_percent": {"Gd 5d": 71, "S 3p": 5, "Gd 4f": 2, "Te 5p": 2, "the rest": 20}}, "ground_state": {"method": "r²SCAN+rVV10", "program": "our DFT code", "energy_above_hull_meV_per_atom": 34, "magnetic_order": "antiferromagnetic"}, "notes_on_the_results": {"notes": ["Part of Gd 5d lies far down, among the s bands, which pull its lower mark down to −10.5 eV, and can pull its centre too, which comes out at −3.00 eV, so neither is given as a value.", "The highest energy at which Rb 4p holds most of the states is −11.00 eV, and the next band begins 0.85 eV above that."]}, "run_times": {"this_property": ["Our DFT code, r²SCAN+rVV10 single point with density of states (16 atoms, 36 k-points, 392-point k-mesh for the density of states, spin-polarised): 9.6 min on 16 vCPUs (Intel Xeon)."]}}